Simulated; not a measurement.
{"formula": "Si", "space_group": "Fd-3m", "property": "point defect", "of": {"defect": "interstitial Cl"}, "method": {"name": "DD-RSH-CAM supercell at one k-point, with the atoms relaxed from where r²SCAN left them after a search in PBEsol, and corrected for its size, with r²SCAN's changes of energy in a larger supercell of 128 atoms", "program": "VASP 6.6.1, with our DFT code for the band gap and the permittivities, and pydefect 0.10.1 for the correction", "known_error": "This sort of defect wasn't checked systematically, but donors' levels deeper than 0.1 eV were 0.4 eV from measured ones on average, and anion vacancies' 0.2 eV; those tests had no larger supercell and no relaxation in the hybrid. This method failed a later check on impurities in Si. It missed 2 of 9 measured levels, and we allowed at most a fifth. With each missed one put at a band edge, it was off by 11% of the gap on average, and a guess of mid-gap by 25%. That leaves out 24 more, which it hadn't settled or hadn't been run for."}, "notes": ["Charges from +1 to −1 were calculated, in a supercell of 54 atoms whose images lie 11.5 Å apart. There, at one mean-value k-point, away from Γ, VASP relaxed nine defect structures with PBEsol, and then, with r²SCAN, the best at each charge that the defect held. A relaxation stops, often at its first step in the second functional, once it is predicted to gain under 4 meV more in the first or 8 meV in the second, and that gain is counted. One that runs out of steps may have up to 50 meV left. The size correction (after Kumagai and Oba) uses a static permittivity of 11.7.", "Only its likeliest places were calculated, so a lower one may have been missed. Only the nearest neighbours are listed, so longer bonds may be left out.", "A shallow level's depth isn't the hybrid's own, since the model takes its mass and permittivity from the study in r²SCAN."], "caution": "Some of these results are doubtful; see the notes after them.", "values": {"host_band_gap_eV": 1.08, "stable_charges": [1, 0], "transition_levels": [{"charges": "+1/0", "above_valence_band_eV": 1.06, "below_conduction_band_eV": 0.03, "kind": "shallow donor"}]}, "structure": {"origin_choice": 2, "cell": {"a": 5.444}, "sites": [["Si", "8a", 0.125, 0.125, 0.125]], "relaxed_in": "r²SCAN", "starting_structure": "a measured one from the Crystallography Open Database"}, "ground_state": {"method": "r²SCAN", "program": "our DFT code", "energy_above_hull_meV_per_atom": 0, "magnetic_order": "none"}, "notes_on_the_results": {"notes": ["VASP then relaxed the perfect cell and four of the defect's structures in DD-RSH-CAM, on the same lattice. The perfect cell's atoms hardly moved. The valence-band top is the perfect cell's highest level, moved by r²SCAN's step from its k-point to the true top, and the gap of 1.1 eV is DD-RSH-CAM's by our DFT code. DD-RSH-CAM's share of exact exchange falls from 100% at short range to 8% at long range, which is the inverse of the crystal's electronic permittivity, and is half way between at 0.4 Å.", "With r²SCAN, VASP also relaxed the states that are stable or nearly so in a larger supercell, of 128 atoms whose images lie 15.4 Å apart, and corrected them likewise. That changed their energies by +0.11 eV at +1. DD-RSH-CAM wasn't run in that cell, and its energies at those charges are given the same changes.", "As the Fermi level rises through the gap, the defect's charge goes from +1 to 0. (+1/0) is shallow: no deeper state of its electron was found, and a hydrogen-like model with a calculated band mass of 0.28 free-electron masses binds it by roughly 0.028 eV. No negative state was found to be stable in the gap (though the crossing (+1/−1) lies only 0.47 eV inside the conduction band).", "Counting from the valence-band top, the study from r²SCAN's energies, in HSE06's gap of 1.1 eV, has (+1/0) shallow, about 0.028 eV from the conduction-band bottom by a hydrogen-like model.", "At a charge of +1, it has 2 Si at 2.10 to 2.18 Å, and 2 Si atoms have moved 0.7 to 0.8 Å away from it.", "The defect's own relaxation in DD-RSH-CAM gained 0.01 eV at +1, 0.01 eV at 0 and 0.00 eV at −1.", "These further numbers aren't settled. Another state at a charge of 0 isn't counted, since some of the charge is in a band. If it is counted, then by DD-RSH-CAM's own states, at +1, 0 and −1, (+1/0) lies 0.16 eV inside the conduction band. The energy of so spread an electron depends on the cell. At its one k-point, the perfect crystal's lowest empty level lies 0.52 eV above the conduction-band bottom, and the electron gains up to 0.16 eV by exchange with itself.", "The functionals r²SCAN, HSE06 and DD-RSH-CAM agree that this defect can turn positive (a donor level), and that it is stable at a charge of +1 and 0. A level counts here however deep it is, and needn't dope the crystal. The one level that can be compared is (+1/0): r²SCAN, HSE06 and DD-RSH-CAM make it shallow by the same hydrogen-like model, and differ by 1% of the gap. These results aren't independent: each hybrid starts from r²SCAN's structures and spins and tries no other charge, and r²SCAN takes HSE06's band edges.", "Across a series of dopants between the atoms in this crystal, r²SCAN, HSE06 and DD-RSH-CAM mostly agree on the trend of the levels that all three give as values. Among 7 dopants, 17 pairs of those levels have the same charges and lie at least 5% of the gap apart in some functional, and all three put 15 of these pairs in the same order. That leaves out any level that one of them doesn't settle, on which they may agree less. On whether a dopant can turn positive, negative, both or neither anywhere in the gap, they agree for 14 of the 14 whose stable charges all three give.", "The remaining notes are on the crystal's structure and ground state.", "At its size, the gap in r²SCAN is typically 20 to 40% too narrow, by our tests, and can be under half the real one."]}, "run_times": {"this_property": ["Our DFT code, r²SCAN DFPT permittivity and Born charges with their ground state (2 atoms, 7×7×7 k-mesh, 12×12×12 k-mesh for the density and further k-points of its own for the field's response): 10 s on 4 vCPUs (Intel Xeon).", "Our DFT code, RPA@r²SCAN dielectric matrix at one q-point with its ground state (2 atoms, 2×2×2 k-mesh, 362 empty bands, 150 eV screening cutoff): 2 s on 4 vCPUs (Intel Xeon).", "Our DFT code, DD-RSH-CAM single point (2 atoms, 7×7×7 k-mesh): 3 s on 16 vCPUs (Intel Xeon).", "Our DFT code, DD-RSH-CAM's screened stand-in single point with band energies (2 atoms, 7×7×7 k-mesh, bands at 3 k-points): 5 s on 16 vCPUs (Intel Xeon).", "Our DFT code, r²SCAN single point (2 atoms, 6×6×6 k-mesh): 5 s on 4 vCPUs (Intel Xeon).", "Our DFT code, HSE06 single point with band energies (2 atoms, 7×7×7 k-mesh, bands at 3 k-points): 4 s on 16 vCPUs (Intel Xeon).", "Our DFT code, r²SCAN single point with band energies (2 atoms, 432 k-points, bands at 4 k-points): 5 s on 4 vCPUs (Intel Xeon).", "Our DFT code, r²SCAN DFPT Γ-point phonons, permittivity and Born charges with their ground state (2 atoms, 7×7×7 k-mesh, 12×12×12 k-mesh for the density and further k-points of its own for the field's response): 14 s on 4 vCPUs (Intel Xeon).", "pydefect, finite-size charge corrections, 12 runs: 1 to 3 s each on 4 vCPUs (AMD EPYC), summing to 33 s.", "Its runs, timed or not, include those on the perfect crystal, and the semilocal search for the defect's structures."]}}